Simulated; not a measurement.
{"material": "amorphous Ge₂₇Te₃₈Se₃₅", "nominal_atomic_percent": {"Ge": 27.0, "Se": 35.0, "Te": 38.0}, "how_its_cells_were_made": "A learned potential (a NEP) cooled 6 melts of about 100 atoms (starting temperature 1200 K) at 0.7 K/ps, under 0.3 GPa, and another, PET-MAD, annealed them. VASP, in r²SCAN+rVV10 without spin, then relaxed each glass's atoms and volume at 0 K. The melts were cooled under a load, which was chosen to bring six trial glasses near their measured densities. So fast a quench leaves more disorder than a real glass has, and the composition may really crystallise or unmix.", "cell": "Number 5 of 6. One cell's values scatter about the glass's.", "atoms_in_the_cell": {"Ge": 27, "Se": 35, "Te": 38}, "structure": {"method": "A learned potential's quench, last relaxed in r²SCAN+rVV10 by our DFT code.", "cubic_cell_side_angstrom": 14.841, "positions_angstrom": {"Ge": [[9.65, 3.36, 8.87], [9.19, 10.23, 5.64], [8.0, 9.43, 2.01], [14.52, 6.7, 3.79], [7.2, 10.9, 7.97], [11.23, 14.38, 3.28], [0.7, 12.65, 1.68], [6.39, 0.21, 0.94], [3.63, 1.45, 7.08], [6.19, 7.02, 5.32], [4.85, 9.87, 8.05], [3.0, 12.62, 6.52], [6.86, 11.26, 11.55], [1.21, 14.42, 8.84], [6.84, 2.41, 2.05], [11.96, 5.77, 1.13], [0.13, 7.47, 0.21], [4.61, 8.9, 11.96], [4.22, 3.93, 4.18], [3.65, 2.5, 0.89], [9.6, 6.09, 1.93], [11.25, 0.99, 6.7], [12.06, 0.91, 10.11], [11.36, 5.17, 8.92], [14.43, 10.93, 14.18], [13.47, 7.41, 6.97], [9.99, 2.9, 14.65]], "Se": [[13.2, 4.93, 2.98], [4.16, 10.75, 5.81], [14.55, 14.23, 6.95], [4.66, 6.2, 3.67], [0.92, 6.78, 7.2], [14.69, 14.63, 2.54], [2.38, 3.36, 2.73], [9.34, 2.38, 6.72], [9.14, 9.49, 7.97], [4.08, 0.26, 1.51], [12.39, 1.13, 4.64], [1.09, 12.78, 14.17], [10.39, 13.74, 7.51], [13.95, 10.85, 1.66], [1.95, 1.81, 8.75], [11.89, 5.68, 6.66], [13.45, 8.53, 4.84], [3.25, 14.67, 5.32], [5.71, 0.69, 7.95], [6.87, 8.91, 11.13], [12.66, 7.92, 0.43], [3.62, 3.77, 6.47], [5.6, 3.87, 0.65], [1.33, 7.44, 2.24], [0.81, 5.32, 5.38], [12.89, 1.98, 8.12], [3.04, 12.89, 8.86], [7.5, 12.57, 9.72], [8.1, 7.42, 0.67], [6.05, 2.43, 4.28], [9.93, 1.81, 10.67], [9.86, 7.06, 4.09], [7.82, 12.27, 6.1], [0.97, 9.09, 13.54], [5.15, 7.48, 7.4]], "Te": [[7.27, 4.48, 8.96], [8.79, 0.29, 3.83], [9.27, 3.48, 2.37], [3.77, 9.76, 1.76], [4.35, 11.49, 12.34], [11.27, 11.92, 4.25], [14.01, 1.38, 11.79], [0.27, 13.79, 11.17], [9.81, 0.39, 14.27], [8.47, 4.5, 13.23], [12.45, 3.7, 14.44], [8.37, 5.59, 5.53], [6.65, 0.45, 13.17], [6.78, 9.36, 4.35], [2.62, 2.53, 13.31], [4.45, 7.18, 13.91], [5.39, 5.56, 11.89], [5.92, 2.25, 9.91], [14.19, 6.9, 11.48], [2.84, 12.01, 3.01], [10.33, 9.76, 13.0], [0.51, 10.43, 8.61], [7.3, 13.18, 2.52], [13.65, 4.58, 10.06], [10.76, 5.93, 12.42], [12.91, 9.13, 8.85], [0.37, 11.91, 6.18], [11.94, 13.23, 9.48], [3.04, 8.1, 9.98], [0.52, 5.41, 13.58], [10.06, 7.12, 10.04], [3.93, 0.23, 12.54], [12.55, 11.34, 12.39], [12.42, 14.74, 0.98], [3.05, 5.35, 10.49], [6.14, 10.69, 0.54], [10.48, 10.49, 1.99], [8.57, 11.82, 13.52]]}}, "density": {"method": "The volume that VASP's r²SCAN+rVV10 gave after the learned potential's quench.", "known_error": "It was about 4% under the measured density in 32 chalcogenide glasses and films.", "g_per_cm3": 4.86}, "thermal_conductivity": {"method": "Calculated by the harmonic theory of Allen and Feldman, in r²SCAN+rVV10 without spin, by our plane-wave PAW DFT code. That relaxed the cell's atoms again at its volume, to 0.003 eV/Å, and found its force constants by perturbation theory, at 300 eV and Γ. They were interpolated to 4×4×4 wavevectors, with the long-ranged forces of the Born charges. A mode's diffusivity sums its couplings to the others by the heat flux, and we gave that sum's delta function a Gaussian's standard deviation of 0.33 meV, which is four spacings of the lower half of the modes. The modes have Bose–Einstein statistics, and the structure is frozen at every temperature. Anharmonicity, the long free paths of sound waves, any electrons' heat and a film's interfaces are left out.", "known_error": "It usually reads low, and it failed its check on changes. For about 35 chalcogenide glasses and films at room temperature, it gave a median of about 0.75 of the measured value, and 0.6 to 1.15 for eight in ten. Most bulk selenides read about 0.7, as did Ge₂Sb₂Te₅, the best-measured film, while one laboratory's films and two Te-rich glasses mostly read high. It followed the changes among bulk Ge–Ga–Se glasses, but among like tellurides it did worse than assuming none. Other temperatures are unchecked, and many such glasses soften or crystallise below 600 K.", "at_300_k_w_per_m_k": 0.122, "along_x_y_and_z_at_300_k_w_per_m_k": [0.12, 0.126, 0.119], "by_temperature_w_per_m_k": {"100 K": 0.114, "150 K": 0.118, "200 K": 0.12, "250 K": 0.121, "300 K": 0.122, "400 K": 0.122, "500 K": 0.123, "600 K": 0.123}}, "dielectric_response": {"method": "Perturbation theory in r²SCAN+rVV10 by our DFT code, on one shifted k-point, with the ions' part from the harmonic modes at Γ. One soft mode can dominate that part in a cell.", "known_error": "These weren't checked against measurements, and defect levels in a quenched cell's gap can inflate them. In 99 chalcogenide cells the electronic constant was a median 6% above that of a method in VASP, and the static one 9%. In this cell, the program warned that the k-points may be too few for this response.", "electronic_dielectric_constant": 10.4, "static_dielectric_constant": 15.2, "mean_born_charges_e": {"Ge": 2.26, "Se": -1.46, "Te": -0.26}}, "run_times": ["r²SCAN+rVV10 relaxation, perturbation theory with a field and Allen–Feldman sums in our DFT code (100 atoms): 2,955 s on 16 vCPUs (AMD EPYC)."]}